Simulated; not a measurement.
{"formula": "Er3Cu3Sb4", "space_group": "I-43d", "property": "electric field gradients and quadrupole couplings", "method": {"name": "r²SCAN", "program": "our DFT code", "known_error": "In our tests on 74 crystals, 83 quadrupole couplings of various elements lay typically 10% from the measured ones, and within 25% four times in five, though small ones can be far off."}, "notes": ["The gradients are for atoms at rest. Vzz is the tensor's principal value of largest size. A coupling is the size of eQVzz/h, for the isotope's tabulated quadrupole moment Q (Stone, IAEA, INDC(NDS)-0833, 2021).", "Spin–orbit coupling is left out, which can move the gradients at and beside Sb. In our tests it moved some heavy elements' by next to nothing, and Bi's in Bi₂Se₃ by over half.", "Any hyperfine field from the 4f moments of Er is left out.", "The remaining notes are on the crystal's structure and ground state.", "Er is calculated as trivalent, with its 4f electrons held in the core, so their moment and levels are left out. Its PAW file is pslibrary's, regenerated with an added f projector that was set by agreement with VASP.", "With spin–orbit coupling a gap in r²SCAN is usually too narrow, so it needn't be nearer the real one than the gap without.", "The ground state's values with spin–orbit coupling are our DFT code's without it, plus the changes that VASP finds in r²SCAN, since our DFT code can't add it with our PAW files that hold 4f electrons in the core."], "caution": "The crystal's structure or ground state is in some doubt; see the notes after the results.", "values": {"sites": {"Er": {"Vzz_1e21_V_per_m2": null}, "Cu": {"Vzz_1e21_V_per_m2": 0.5, "asymmetry": 0.0, "Vzz_axis": "along ⟨100⟩", "isotope": "63Cu", "quadrupole_coupling_size_MHz": 2.66, "highest_NQR_line_MHz": 1.33}, "Sb": {"Vzz_1e21_V_per_m2": -16.5, "asymmetry": 0.0, "isotope": "121Sb", "quadrupole_coupling_size_MHz": 217, "highest_NQR_line_MHz": 65.1}}}, "structure": {"cell": {"a": 9.489}, "sites": [["Er", "12a", 0.375, 0, 0.25], ["Cu", "12b", 0.875, 0, 0.25], ["Sb", "16c", 0.0788, 0.0788, 0.0788]], "relaxed_in": "r²SCAN", "starting_structure": "a calculated one from the Materials Project"}, "ground_state": {"method": "r²SCAN", "program": "our DFT code", "energy_above_hull_meV_per_atom": 0, "magnetic_order_without_4f_moments": "none"}, "notes_on_the_results": {"notes": ["In 10²¹ V/m², Vzz comes out as +7.41 (asymmetry 0.00) at Er. That isn't given as a value, since the 4f electrons are frozen as a round shell, which leaves out their own gradient.", "Among the atoms of Cu, Vzz lies along 3 different directions.", "By Löwdin's projections, Cu's d orbitals hold 9.72 electrons, and dxy + dx²−y² − (dxz + dyz)/2 − dz² is +0.01, with z along the axis of Vzz. These counts move charge from anions to cations, so they compare only between sites with like neighbours, and to about 0.03 electron. A positive imbalance makes Vzz more positive, but uneven p orbitals, which aren't counted, often outweigh it.", "The remaining notes are on the crystal's structure and ground state.", "The ground state's band edges weren't searched for again with spin–orbit coupling, so its gap with that may be too wide.", "Without spin–orbit coupling, a narrow gap in r²SCAN of a compound of Sb, Te, Hg or Tl can be too wide as well as too narrow."]}, "run_times": {"this_property": ["Our DFT code, r²SCAN single point with electric field gradients (20 atoms, 5×5×5 k-mesh): 38 s on 4 vCPUs (AMD EPYC).", "Our DFT code, r²SCAN single point (20 atoms, 5×5×5 k-mesh): 57 s on 4 vCPUs (AMD EPYC).", "Together these used 6.3 vCPU-minutes."]}}